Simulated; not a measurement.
{"formula": "Ni9Cu2Zn", "space_group": "P4/mmm", "property": "magnetocrystalline anisotropy and orbital moments", "method": {"name": "r²SCAN with spin–orbit coupling, in the projected form, by second variation, summed by tetrahedra, without the spins' canting", "program": "dft", "known_error": "On 20 ferromagnetic metals in our tests, given their measured structures and orders, it had the measured easy direction for 16 and the anisotropy constant within a factor of two for 10, but another order can reverse its sign. r²SCAN has no unique form for spins that can tilt. On 60 random magnets with small cells, in the DFT code but with smearing, older PAW data and coarser k-meshes, the spin–orbit part in its multicollinear form, which we trust less, differed from the projected form's by a median of 21%, and had the other sign for 6."}, "notes": ["The anisotropy is for 0 K, and includes the dipolar energy. We haven't tested the orbital moments against measurements.", "An element's sites are numbered as they come in the structure.", "The remaining notes are on the crystal's structure and ground state.", "r²SCAN can give a metal moments that are too large, or that the real one lacks, and can choose the wrong order."], "caution": "Some of these results are doubtful; see the notes after them.", "values": {"anisotropy_constant_MJ_per_m3": 0.013, "anisotropy_energy_meV_per_magnetic_atom": 0.0012, "easy_axis": "c", "direction_is_clear_of_the_k_point_error": false, "spin_magnetisation_T": 0.42, "orbital_moments_μB": {"spins along c": {"Ni1": 0.033, "Ni2": 0.042, "Ni3": 0.052, "Ni4": 0.036, "Cu": 0.003}, "spins along a": {"Ni1": 0.031, "Ni2": 0.046, "Ni3": 0.041, "Ni4": 0.039, "Cu": 0.003}}}, "structure": {"cell": {"a": 3.508, "c": 10.52}, "sites": [["Ni", "1a", 0, 0, 0], ["Ni", "2e", 0, 0.5, 0.5], ["Ni", "2g", 0, 0, 0.3343], ["Ni", "4i", 0, 0.5, 0.1691], ["Cu", "2h", 0.5, 0.5, 0.3345], ["Zn", "1c", 0.5, 0.5, 0]], "relaxed_in": "r²SCAN", "starting_structure": "a calculated one from the Alexandria database"}, "ground_state": {"method": "r²SCAN", "program": "dft", "energy_above_hull_meV_per_atom": 44, "magnetic_order": "ferromagnetic"}, "notes_on_the_results": {"notes": ["Spin–orbit coupling is added to the collinear state by second variation. In r²SCAN the spin moments within atomic spheres are Ni1 0.51, Ni2 0.60, Ni3 0.60, Ni4 0.55 μB.", "The easy axis comes out as c. Spins at right angles to it, along a, cost 0.0012 meV per magnetic atom more, so K = 0.0132 MJ/m³, to within about 0.0365 from the k-points and how they are summed. K is too near its error, so which direction is easier isn't settled.", "In meV per magnetic atom, the energy along a less that along c is made of +0.0030 from spin–orbit coupling in second variation with smearing, −0.0017 from removing the smearing and +0.0000 from the dipolar fields between the atoms (without a sample's shape). Half the change in each element's spin–orbit energy is Ni +0.0060, Cu −0.0030, Zn +0.0000. That splits what two elements cause together equally between them, and would add up to the first part if second order were exact. The shares leave out what removing the smearing adds, so they are at best a rough guide to which element causes the anisotropy.", "Orbital moments are means over a site's atoms, projected on orthogonalised (Löwdin) atomic orbitals, in second variation, and positive where parallel to the atom's spin.", "The anisotropy field 2|K|/M would be 0.079 T and the hardness 0.31, but no field, magnetic hardness or energy product is given as a value, since K's sign isn't settled.", "The dipolar part is summed over the spin density of the run without spin–orbit coupling. It leaves out each atom's field on itself, taking an atom to be all the points that lie nearest to it.", "In its projected form, r²SCAN sees the spin density only along the direction that is being tested, so a tilt of the spins away from that direction has no exchange field. Symmetry lets the spins cant when they lie along some of these directions. The projected form leaves out the energy of that canting, which can exceed the whole anisotropy, and reverse its sign.", "The finest k-mesh has 2,304 points. The directions' energies are summed on it by tetrahedra, which have no smearing but converge more slowly with the k-mesh. The density, the spin and orbital moments and the elements' shares have a Gaussian smearing of 0.1 eV. The PAW data and the cutoff, of 528 eV, are the defaults of the DFT code."]}, "run_times": {"this_property": ["r²SCAN single point (12 atoms, 288 k-points, spin-polarised): 47 s on 4 vCPUs (Intel Xeon).", "NumPy and SciPy, dipolar sum over the spin density: 8 s on 4 vCPUs (Intel Xeon).", "r²SCAN single point with force-theorem magnetic anisotropy, continued from the converged state (12 atoms, 288 k-points, 2,304-point k-mesh for the non-self-consistent bands, spin-polarised): 6.0 min on 4 vCPUs (Intel Xeon).", "Together these used 28 vCPU-minutes."]}}